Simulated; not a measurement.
{"formula": "V6MnGa", "space_group": "Pm-3", "property": "surface energy and work function", "of": {"face": "(1 1 0)", "terminations": ["2 V, with MnGa at 0.84 Å beneath it as cut", "2 V, with 2 V at 0.83 Å and MnGa at 1.67 Å beneath it as cut"]}, "method": {"name": "r²SCAN on a slab", "program": "dft", "known_error": "In our r²SCAN tests on four faces of Fe and Ni, work functions were 0.25 to 1.0 eV too low, and Fe's mean surface energy matched measurement; other magnets' are untested."}, "notes": ["The surface stress is rough: in our test on one face of a metal, it went from 0.8 to 1.9 N/m with the mesh and the thickness.", "The moments are sizes, for each element's outermost atoms, however deep those lie. Each is within a sphere whose radius is about 0.4 of its atom's shortest bond, so a change in that bond at the face changes the value by that alone.", "The cut breaks 44.3 V–V (2.30 to 2.89 Å), 12.7 V–Ga (2.66 Å) and 12.7 V–Mn (2.63 Å) bonds per nm², for the two new faces together.", "The slab's two sides differ, so its energy and stress are their means, and any pair of numbers is in the order of the terminations.", "The slab is bare and stoichiometric. A learned potential (PET-OMat) chose its cut and starting positions, from which r²SCAN relaxed it, with its middle held. A reconstruction may have been missed, and no other thickness was tried.", "The remaining notes are on the crystal's structure and ground state.", "r²SCAN can give a metal moments that are too large, or that the real one lacks, and can choose the wrong order."], "caution": "Some of these results are doubtful; see the notes after them.", "values": {"mean_surface_energy_J_per_m2": 2.76, "work_function_eV": [4.04, 4.15], "mean_tensile_surface_stress_averaged_over_directions_N_per_m": 0.2, "outer_atoms_move_out_from_slab_middle_A": [{"V": {"least": -0.17, "greatest": -0.02}}, {"V": -0.18}], "moment_within_spheres_of_topmost_atoms_μB": [{"V": 1.7, "Mn": 3.21}, {"V": 1.3, "Mn": 2.6}], "their_moment_within_spheres_in_the_crystal_μB": [{"V": 0.34, "Mn": 2.55}, {"V": 0.34, "Mn": 2.55}]}, "structure": {"cell": {"a": 4.725}, "sites": [["V", "6f", 0.2433, 0, 0.5], ["Mn", "1a", 0, 0, 0], ["Ga", "1b", 0.5, 0.5, 0.5]], "relaxed_in": "r²SCAN", "starting_structure": "a calculated one from the Open Quantum Materials Database", "slab": {"atoms": 32, "thickness_A": 13.4, "surface_cell": {"a": 4.72, "b": 6.68, "gamma": 90.0}}}, "ground_state": {"method": "r²SCAN", "program": "dft", "energy_above_hull_meV_per_atom": 27, "magnetic_order": "ferrimagnetic"}, "notes_on_the_results": {"notes": ["The slab was started in the crystal's magnetic order, and no other was tried, but the spins of some V atoms near a face turned over.", "Another cut of this face gives 2.72 J/m²."]}, "run_times": {"this_property": ["The learned potential PET-OMat, first guess at the structure, which DFT may not use (8 atoms): 7 s on 4 vCPUs (Intel Xeon).", "The learned potential PET-OMat, screening and relaxations of candidate slabs, 3 runs (at most 96 atoms): from 58 s (1 face) to 2.3 min (9 faces) on 16 vCPUs (AMD EPYC), summing to 4.4 min.", "r²SCAN relaxation in a fixed cell (24 atoms, 64 k-points, spin-polarised, cell with vacuum, 6 steps): 8.4 min on 4 vCPUs (Intel Xeon 6975P-C).", "r²SCAN relaxation in a fixed cell, 5 runs (spin-polarised, cell with vacuum): from 97 s (32 atoms, 36 k-points, 6 steps) to 5.7 min (48 atoms, 32 k-points, 6 steps) on 16 vCPUs, summing to 20 min.", "r²SCAN single point, 6 runs (spin-polarised): from 97 s (8 atoms, 2,016 k-points) to 18 min (8 atoms, 1,944 k-points) on 4 vCPUs, summing to 48 min.", "r²SCAN single point (48 atoms, 72 k-points, spin-polarised, cell with vacuum): 12 s on one H100 GPU.", "r²SCAN single point, 5 runs (spin-polarised): from 34 s (16 atoms, 1,200 k-points) to 3.4 min (64 atoms, 60 k-points, cell with vacuum) on 16 vCPUs, summing to 12 min.", "Together these used 14 vCPU-hours and 12 s of an H100.", "These runs were for 6 cuts of its faces together."]}}